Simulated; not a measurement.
{"formula": "La8Co3Rh2", "space_group": "C2/m", "property": "magnetic ground state among collinear orders", "method": {"name": "r²SCAN", "program": "dft", "known_error": "On metals of V to Ni other than oxides and halides in our tests, it told rightly whether a magnet has a net moment or is an antiferromagnet in 82 of 96, made strong magnets' net moments 14% too large on average, and gave moments to 13 of 22 that have no magnetic order. Its competing phases and elements may have used any of our builds. Put on one zero, their energies agreed within 0.13 meV per atom in nine of ten, but about one magnetic run in fifty ended in another state."}, "notes": ["r²SCAN puts the magnetic metals Cr, Fe and Co too low in energy beside many of their compounds, so one that has been made can seem unstable, most of all where that element is among its competing phases."], "structure": {"cell": {"a": 13.1, "b": 8.351, "c": 6.907, "beta": 90.57}, "sites": [["La", "4i", 0.1091, 0, 0.6754], ["La", "4i", 0.3901, 0, 0.3438], ["La", "8j", 0.1282, 0.2432, 0.1665], ["Co", "2a", 0, 0, 0], ["Co", "4h", 0, 0.2644, 0.5], ["Rh", "4i", 0.2546, 0, 0.0089]], "relaxed_in": "r²SCAN", "starting_structure": "a calculated one from the Alexandria database"}, "values": {"magnetic_order": "none", "kind_of_order_is_decided_in_this_method": true, "net_moment_μB_per_formula_unit": 0.0}, "ground_state": {"method": "r²SCAN", "program": "dft", "energy_above_hull_meV_per_atom": 120}, "notes_on_the_results": {"notes": ["No lower state came from starting with parallel or opposed spins."]}}